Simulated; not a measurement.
{"formula": "Y7Ni2S2", "space_group": "Imm2", "property": "electric field gradients and quadrupole couplings", "method": {"name": "r²SCAN", "program": "our DFT code", "known_error": "These runs use our DFT code's usual PAW data, as the ground state did."}, "notes": ["The gradients are for atoms at rest. Vzz is the tensor's principal value of largest size. A coupling is the size of eQVzz/h, for the isotope's tabulated quadrupole moment Q (Stone, IAEA, INDC(NDS)-0833, 2021). A site's number counts its element's sites in the structure's order.", "The gradients are those of the magnetic state, whose order, uneven filling of the orbitals or slight distortion can give a site a gradient or an asymmetry that the structure's symmetry forbids. Where it makes a site's atoms differ, the largest is given. An NQR line leaves out the hyperfine field of that order, which would split it."], "caution": "Some of these results are doubtful; see the notes after them.", "values": {"sites": {"Y1": {"Vzz_1e21_V_per_m2": 6.81, "asymmetry": 0.75}, "Y2": {"Vzz_1e21_V_per_m2": 3.58, "asymmetry": 0.99}, "Y3": {"Vzz_1e21_V_per_m2": 6.46, "asymmetry": 0.46}, "Y4": {"Vzz_1e21_V_per_m2": -1.29, "asymmetry": 0.92}, "Ni": {"Vzz_1e21_V_per_m2": 4.49, "asymmetry": 0.49, "isotope": "61Ni", "quadrupole_coupling_size_MHz": 17.6, "highest_NQR_line_MHz": 9.15}, "S1": {"Vzz_1e21_V_per_m2": -2.57, "asymmetry": 0.77, "Vzz_axis": "along a", "isotope": "33S", "quadrupole_coupling_size_MHz": 4.31, "highest_NQR_line_MHz": 2.36}, "S2": {"Vzz_1e21_V_per_m2": 1.11, "asymmetry": 0.24, "Vzz_axis": "along b", "isotope": "33S", "quadrupole_coupling_size_MHz": 1.86, "highest_NQR_line_MHz": 0.937}}}, "structure": {"cell": {"a": 3.743, "b": 14.96, "c": 9.345}, "sites": [["Y", "2a", 0, 0, 0], ["Y", "4d", 0, 0.1193, 0.3878], ["Y", "4d", 0, 0.3115, 0.5915], ["Y", "4d", 0, 0.3689, 0.2383], ["Ni", "4d", 0, 0.241, 0.8918], ["S", "2a", 0, 0, 0.6299], ["S", "2b", 0, 0.5, 0.7386]], "relaxed_in": "r²SCAN", "starting_structure": "a calculated one from the Open Quantum Materials Database"}, "ground_state": {"method": "r²SCAN", "program": "our DFT code", "energy_above_hull_meV_per_atom": 65, "magnetic_order": "ferromagnetic", "kind_of_order_is_decided_in_this_method": false}, "notes_on_the_results": {"notes": ["By Löwdin's projections in our DFT code, S1's p orbital along the axis of Vzz holds 1.63 electrons, and the two across it 1.58 each on average; S2's p orbital along the axis of Vzz holds 1.58 electrons, and the two across it 1.60 each on average. These counts move charge from anions to cations, so they compare only between sites with like neighbours, and to about 0.03 electron. In our tests an imbalance of under 0.2 electron followed the gradient poorly.", "The gradient at Ni is less sure than the known error says. In our repeats of gradients over 0.3 × 10²¹ V/m² that passed our other checks, our DFT code's and VASP's sizes differed by over a quarter at 17 of 48 sites of Ni, against 4% of the sites of most other elements.", "At Y1, Y2, Y3, Y4 and Ni, a coarser mesh of k-points may change the gradient by up to a quarter, or by 0.04 × 10²¹ V/m² where it is small.", "Where the asymmetry is near 1, Vzz's sign and axis say little.", "The remaining notes are on the crystal's structure and ground state.", "The magnetic order is undecided, since the lowest states are too close to rank with confidence. DFT often gives a metal weak moments that the real one lacks, so this one's may not be real."]}, "run_times": {"this_property": ["Our DFT code, r²SCAN single point with electric field gradients (11 atoms, 864 k-points, spin-polarised): 5.2 min on 16 vCPUs (Intel Xeon).", "Our DFT code, r²SCAN single point with electric field gradients on a coarser k-mesh as a check (11 atoms, 432 k-points, spin-polarised): 5.1 min on 4 vCPUs (Intel Xeon).", "Our DFT code, r²SCAN single point, 2 runs (11 atoms, 432 k-points, spin-polarised): 87 s to 2.9 min each on 16 vCPUs (AMD EPYC).", "Together these used 2.9 vCPU-hours."]}}